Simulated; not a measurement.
{"formula": "Sr3Mg2Cu2As4", "space_group": "P-3m1", "property": "point defect", "of": {"defect": "Li on Mg's site"}, "method": {"name": "HSE06 supercell at one k-point, with the atoms held where r²SCAN left them after a search in PBEsol, and corrected for its size", "program": "VASP 6.6.1, with our DFT code for the band gap and the permittivities, and pydefect 0.10.1 for the correction"}, "notes": ["Charges from +1 to −1 were calculated, in a supercell of 77 atoms whose images lie 11.4 Å apart. There, at one mean-value k-point, away from Γ, VASP relaxed eight defect structures with PBEsol, and then, with r²SCAN, the best at each charge that the defect held. A relaxation stops, often at its first step in the second functional, once it is predicted to gain under 4 meV more in the first or 8 meV in the second, and that gain is counted. One that runs out of steps may have up to 50 meV left. The size correction (after Kumagai and Oba) uses a static permittivity of 15.8 to 16.1 by axis.", "Only the nearest neighbours are listed, so longer bonds may be left out.", "A shallow level's depth isn't the hybrid's own, since the model takes its mass and permittivity from the study in r²SCAN."], "caution": "Some of these results are doubtful; see the notes after them.", "values": {"host_band_gap_eV": 1.0, "stable_charges": [0, -1], "transition_levels": [{"charges": "0/-1", "above_valence_band_eV": 0.02, "below_conduction_band_eV": 0.98, "kind": "shallow acceptor"}]}, "structure": {"cell": {"a": 4.317, "c": 15.979}, "sites": [["Sr", "1a", 0, 0, 0], ["Sr", "2c", 0, 0, 0.265], ["Mg", "2d", "1/3", "2/3", 0.4405], ["Cu", "2d", "1/3", "2/3", 0.867], ["As", "2d", "1/3", "2/3", 0.1325], ["As", "2d", "1/3", "2/3", 0.6113]], "relaxed_in": "r²SCAN", "starting_structure": "a calculated one from the Alexandria database"}, "ground_state": {"method": "r²SCAN", "program": "our DFT code", "energy_above_hull_meV_per_atom": 7, "magnetic_order": "none"}, "notes_on_the_results": {"notes": ["VASP then ran HSE06 on two of the defect's structures and on the perfect cell, with the atoms held. Those are the states that were stable in r²SCAN or might become so, and the hybrid hasn't tested any other charge. The valence-band top is the perfect cell's highest level, moved by r²SCAN's step from its k-point to the true top, and the gap of 1.0 eV is HSE06's by our DFT code.", "As the Fermi level rises through the gap, the defect's charge goes from 0 to −1. (0/−1) is shallow: no deeper state of its hole was found, and a hydrogen-like model with a calculated band mass of 0.3 free-electron masses binds it by roughly 0.016 eV. No positive state was found to be stable in the gap.", "Counting from the valence-band top, the study from r²SCAN's energies, in the same gap, has (0/−1) shallow, about 0.016 eV from the valence-band top by a hydrogen-like model.", "At a charge of −1, it has 4 As at 2.60 to 2.84 Å and 3 Mg at 3.05 Å, where Mg had 4 As at 2.63 to 2.73 Å and 3 Mg at 3.14 Å.", "In HSE06 some of the charge is in a band at a charge of 0, so that state is left out.", "These further numbers aren't settled. A state at a charge of 0 isn't counted, since some of the charge is in a band. If it is counted, then by HSE06's own states, at 0 and −1, (0/−1) lies 0.17 eV inside the valence band. The energy of so spread a hole depends on the cell. At its one k-point, the perfect crystal's highest filled level lies 0.38 eV below the valence-band top, and the hole gains up to 0.07 eV by exchange with itself.", "The remaining notes are on the crystal's structure and ground state.", "At its size, the gap in r²SCAN is typically 20 to 40% too narrow, by our tests, and can be under half the real one."], "on_the_method": {"known_error": "Only two deep acceptors' levels were checked, which were 0.06 and 0.13 eV deeper than measured."}}, "run_times": {"this_property": ["Our DFT code, r²SCAN single point (11 atoms, 54 k-points): 9 s on 4 vCPUs (AMD EPYC).", "Our DFT code, HSE06 single point with band energies, 2 runs (11 atoms, 98 k-points, bands at 1 k-point): 71 to 73 s each on 16 vCPUs (AMD EPYC).", "Our DFT code, r²SCAN single point with band energies (11 atoms, 98 k-points, bands at 4 k-points): 9 s on 4 vCPUs (AMD EPYC).", "Our DFT code, r²SCAN DFPT Γ-point phonons, permittivity and Born charges with their ground state (11 atoms, 98 k-points, 242-point k-mesh for the density and further k-points of its own for the field's response): 2.4 min on 16 vCPUs (AMD EPYC).", "pydefect, finite-size charge corrections, 8 runs: 2 to 3 s each on 4 vCPUs, summing to 22 s.", "Its runs, timed or not, include those on the perfect crystal, and the semilocal search for the defect's structures."]}}